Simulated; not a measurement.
{"formula": "BaNiN", "space_group": "Pnma", "property": "magnetic moments under pressure", "method": {"name": "r²SCAN, from cells of slightly less and more volume with the shape and atoms relaxed, at 0 K", "program": "dft", "known_error": "In our tests of r²SCAN on three strongly magnetic metals, the net moment's fall with pressure was within 12% of the measured one in two of them, but three times too small in YFe₂, and in 29 crystals whose d ln m/d ln V was 1 or more, another meta-GGA found no magnetic order in half, and typically differed by a factor of two in the rest."}, "notes": ["The remaining notes are on the crystal's structure and ground state.", "r²SCAN can give a metal moments that are too large, or that the real one lacks, and can choose the wrong order."], "caution": "The crystal's structure or ground state is in some doubt; see the notes after the results.", "structure": {"cell": {"a": 9.647, "b": 13.664, "c": 5.422}, "sites": [["Ba", "4c", 0.0053, 0.25, 0.0195], ["Ba", "8d", 0.1729, 0.0874, 0.4716], ["Ni", "4a", 0, 0, 0], ["Ni", "8d", 0.1444, 0.6624, 0.4387], ["N", "4c", 0.282, 0.25, 0.1512], ["N", "8d", 0.0721, 0.5769, 0.2252]], "relaxed_in": "r²SCAN", "starting_structure": "a measured one from the Crystallography Open Database"}, "values": {"log_moment_slope_with_log_volume": 0.91, "hydrostatic_bulk_modulus_GPa": 62.1}, "ground_state": {"method": "r²SCAN", "program": "dft", "energy_above_hull_meV_per_atom": 0, "magnetic_order": "antiferromagnetic"}, "notes_on_the_results": {"notes": ["With 2% less and more volume (steps of 0.02 in ln V), and the shape and atoms relaxed, in the same magnetic order, the pressure changes by +1.31 and −1.17 GPa, which is a bulk modulus of 62.1 GPa. Each 1% of volume changes a by 0.27%, b by 0.35% and c by 0.38%.", "The integral of the spin density's size, which is 0.26 μB per atom, changes by −1.89% when squeezed and by +1.77% when stretched, so d ln m/d ln V is 0.91.", "The remaining notes are on the crystal's structure and ground state.", "Without a U, r²SCAN may turn an insulating nitride with moments into a metal: in our tests HSE06 opened a gap of over 0.3 eV in 12 of 40 such metals."]}, "run_times": {"this_property": ["r²SCAN relaxation in a fixed cell, 6 runs (72 atoms, 60 k-points, spin-polarised): from 8.1 min (4 steps) to 10 min (5 steps) on 16 vCPUs (AMD EPYC), summing to 52 min."]}}